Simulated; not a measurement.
{"formula": "C16H13Br2ClN2O3", "space_group": "P2_1", "property": "effective masses", "method": {"name": "r²SCAN+rVV10 without spin–orbit coupling or phonons, as the bare bands' conductivity masses, averaged over each edge's carriers at 300 K", "program": "The DFT code and BoltzTraP2 26.3.1"}, "notes": ["A carrier's mass is the harmonic mean over directions.", "The distance to the next band is the least at one k-point, among the states within 0.1 eV of the edge.", "Values are capped at 50 mₑ. A heavier mass is only rough, and the interpolation's noise can make it far too light.", "Coordinates of k are in the reciprocal axes of the conventional cell.", "The remaining notes are on the crystal's structure and ground state.", "In a crystal of molecules, the gap in r²SCAN+rVV10 was typically 35 to 45% narrower than by G₀W₀ in our tests."], "structure": {"cell": {"a": 8.077, "b": 13.69, "c": 8.388, "beta": 116.02}, "sites": [["C", "2a", 0.0278, 0, 0.2651], ["C", "2a", 0.0419, 0.8007, 0.6067], ["C", "2a", 0.0472, 0.5638, 0.043], ["C", "2a", 0.0939, 0.5524, 0.9019], ["C", "2a", 0.1089, 0.1497, 0.4678], ["C", "2a", 0.1537, 0.6155, 0.1965], ["C", "2a", 0.1829, 0.0638, 0.4052], ["C", "2a", 0.1958, 0.3055, 0.0727], ["C", "2a", 0.2616, 0.5947, 0.927], ["C", "2a", 0.2652, 0.3059, 0.9478], ["C", "2a", 0.2898, 0.357, 0.2291], ["C", "2a", 0.3163, 0.6567, 0.2108], ["C", "2a", 0.3747, 0.6454, 0.0792], ["C", "2a", 0.4267, 0.3576, 0.9852], ["C", "2a", 0.4486, 0.9611, 0.5752], ["C", "2a", 0.4503, 0.4059, 0.2548], ["H", "2a", 0.0548, 0.4698, 0.6732], ["H", "2a", 0.066, 0.3418, 0.5], ["H", "2a", 0.0986, 0.9398, 0.2354], ["H", "2a", 0.1068, 0.8449, 0.7258], ["H", "2a", 0.0708, 0.2659, 0.0488], ["H", "2a", 0.1102, 0.6235, 0.3007], ["H", "2a", 0.1437, 0.775, 0.564], ["H", "2a", 0.1967, 0.2663, 0.824], ["H", "2a", 0.2709, 0.0907, 0.3461], ["H", "2a", 0.2431, 0.361, 0.3316], ["H", "2a", 0.2639, 0.0066, 0.6644], ["H", "2a", 0.5051, 0.6747, 0.0948], ["H", "2a", 0.4836, 0.3601, 0.8894], ["O", "2a", 0.0396, 0.2189, 0.345], ["O", "2a", 0.112, 0.1544, 0.6133], ["O", "2a", 0.5052, 0.9643, 0.4612], ["N", "2a", 0.2928, 0.0056, 0.5584], ["N", "2a", 0.4808, 0.9065, 0.864], ["Br", "2a", 0.1732, 0.0072, 0.9699], ["Br", "2a", 0.3455, 0.5822, 0.7492], ["Cl", "2a", 0.4493, 0.7252, 0.3975]], "relaxed_in": "r²SCAN+rVV10", "starting_structure": "a measured one from the Crystallography Open Database"}, "values": {"electron_mass_mₑ": 9.4, "electron_masses_by_direction_mₑ": {"along [101]": 3.5, "along b": 48, "at 3° from [10−1]": "over 50"}, "electron_density_of_states_mass_mₑ": 9.9, "effective_density_of_conduction_states_at_300_K_per_cm3": 7.8e+20, "conduction_bottom_at": "zone-boundary point k = (0.5, 0, −0.5)", "distance_to_the_next_conduction_band_eV": 0.0, "hole_mass_mₑ": 4.2, "hole_masses_by_direction_mₑ": {"at 11° from [101]": 1.9, "along b": 7.9, "at 8° from [10−1]": 16}, "hole_density_of_states_mass_mₑ": 4.2, "effective_density_of_valence_states_at_300_K_per_cm3": 2.2e+20, "valence_top_at": "Γ", "distance_to_the_next_valence_band_eV": 0.0}, "ground_state": {"method": "r²SCAN+rVV10", "program": "dft", "energy_above_hull_meV_per_atom": 295, "magnetic_order": "none"}, "notes_on_the_results": {"notes": ["The conduction band comes within 0.02 eV of its bottom at Γ too.", "Electrons, whose edge lies at the zone-boundary point k = (0.5, 0, −0.5): 3.50 mₑ along [101], 47.8 along b and 71 at 3° from [10−1], with a harmonic mean of 9.36. Their band comes within 0.02 eV of that edge at Γ, where the gap counts as direct. Their density-of-states mass, with all bands and valleys, is 9.90 mₑ. At the edge's own wavevector, the next band lies 0.04 eV higher. Among the states within 0.1 eV of the edge, that vertical distance falls to zero."], "on_the_method": {"known_error": "We have no test on crystals of molecules or on bands as narrow as its electrons' and holes', whose masses depend strongly on the functional, and whose real carriers often hop as small polarons."}}, "run_times": {"this_property": ["r²SCAN+rVV10 single point with band energies, 5 runs (74 atoms, 12 k-points): from 40 s (bands at 24 k-points) to 6.2 min (bands at 320 k-points) on 16 vCPUs (Intel Xeon), summing to 17 min.", "BoltzTraP2, band interpolation and Boltzmann transport (74 atoms, 8 bands, 261 irreducible k-points): 3 s on 4 vCPUs (Intel Xeon).", "Together these used 4.4 vCPU-hours."]}}